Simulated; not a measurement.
{"formula": "Mo5Fe", "space_group": "Cmmm", "property": "electric field gradients and quadrupole couplings", "method": {"name": "r²SCAN", "program": "dft", "known_error": "In our tests on 74 crystals, none a known magnet or with a U, 83 quadrupole couplings lay typically 10% from the measured ones, but small ones can be far off, and in four salts with nearly degenerate d orbitals Fe's Mössbauer splittings were mostly 1.6 to 3 times too large."}, "notes": ["The gradients are for atoms at rest. Vzz is the tensor's principal value of largest size. A coupling is the size of eQVzz/h, for the isotope's tabulated quadrupole moment Q (Stone, IAEA, INDC(NDS)-0833, 2021). A site's number counts its element's sites in the structure's order.", "The gradients are those of the magnetic state, whose order, uneven filling of the orbitals or slight distortion can give a site a gradient or an asymmetry that the structure's symmetry forbids. Where it makes a site's atoms differ, the largest is given. An NQR line leaves out the hyperfine field of that order, which would split it.", "The remaining notes are on the crystal's structure and ground state.", "r²SCAN puts the magnetic metals Cr, Fe and Co too low in energy beside many of their compounds, so one that has been made can seem unstable, most of all where that element is among its competing phases.", "r²SCAN can give a metal moments that are too large, or that the real one lacks, and can choose the wrong order."], "caution": "Some of these results are doubtful; see the notes after them.", "structure": {"cell": {"a": 3.149, "b": 13.156, "c": 4.374}, "sites": [["Mo", "2a", 0, 0, 0], ["Mo", "4i", 0, 0.3366, 0], ["Mo", "4j", 0, 0.1654, 0.5], ["Fe", "2c", 0.5, 0, 0.5]], "relaxed_in": "r²SCAN", "starting_structure": "a calculated one from the Alexandria database"}, "values": {"sites": {"Mo1": {"Vzz_1e21_V_per_m2": -1.27, "asymmetry": 0.91, "Vzz_axis": "along b", "isotope": "95Mo", "quadrupole_coupling_size_MHz": 0.677, "highest_NQR_line_MHz": 0.182}, "Mo2": {"Vzz_1e21_V_per_m2": 0.45, "asymmetry": 0.39, "Vzz_axis": "along c", "isotope": "95Mo", "quadrupole_coupling_size_MHz": 0.241, "highest_NQR_line_MHz": 0.07}, "Mo3": {"Vzz_1e21_V_per_m2": -0.88, "asymmetry": 0.79, "Vzz_axis": "along b", "isotope": "95Mo", "quadrupole_coupling_size_MHz": 0.468, "highest_NQR_line_MHz": 0.128}, "Fe": {"Vzz_1e21_V_per_m2": -0.55, "asymmetry": 0.99}}}, "ground_state": {"method": "r²SCAN", "program": "dft", "energy_above_hull_meV_per_atom": 99, "magnetic_order": "antiferromagnetic"}, "notes_on_the_results": {"notes": ["At Mo1, a coarser mesh of k-points changes the gradient by 8%.", "At Mo2, a coarser mesh of k-points changes the gradient by 21%.", "At Mo3, a coarser mesh of k-points changes the gradient by 8%.", "By Löwdin's projections, Mo1's d orbitals hold 5.37 electrons, and dxy + dx²−y² − (dxz + dyz)/2 − dz² is −0.05, with z along the axis of Vzz; Mo2's d orbitals hold 5.25 electrons, and dxy + dx²−y² − (dxz + dyz)/2 − dz² is −0.01, with z along the axis of Vzz; Mo3's d orbitals hold 5.30 electrons, and dxy + dx²−y² − (dxz + dyz)/2 − dz² is −0.04, with z along the axis of Vzz. These counts move charge from anions to cations, so they compare only between sites with like neighbours, and to about 0.03 electron. A positive imbalance makes Vzz more positive, but uneven p orbitals, which aren't counted, often outweigh it.", "At Fe, a coarser mesh of k-points may change the gradient by up to a quarter, or by 0.04 × 10²¹ V/m² where it is small.", "Where the asymmetry is near 1, Vzz's sign and axis say little."]}, "run_times": {"this_property": ["r²SCAN single point with electric field gradients, 2 runs (12 atoms, spin-polarised): 47 s (486 k-points) and 65 s (1,056 k-points) on 16 vCPUs (Intel Xeon).", "r²SCAN single point (12 atoms, 486 k-points, spin-polarised): 48 s on 16 vCPUs (Intel Xeon).", "Together these used 43 vCPU-minutes."]}}